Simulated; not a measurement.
{"formula": "C10H22", "space_group": "P-1", "property": "refractive index and optical absorption", "method": {"name": "r²SCAN+rVV10 by independent particles, moved to HSE06's gap, without excitons, local fields, phonons or spin–orbit coupling", "program": "dft", "known_error": "In our tests on three crystals of molecules or rare-gas atoms the refractive index was 6 to 9% too high, partly because their relaxed cells are denser than the measured ones."}, "notes": ["The onsets rest on HSE06's gap, which is too narrow in such crystals, and leave out excitons, which lower a real edge and so take back much of that error, or reverse it. In our two tests, that gap lay 0.3 and 0.4 eV above the measured edge of absorption.", "Coordinates of k are in the reciprocal axes of the conventional cell.", "The remaining notes are on the crystal's structure and ground state.", "In a crystal of molecules, the gap in r²SCAN+rVV10 was typically 35 to 45% narrower than by G₀W₀ in our tests."], "structure": {"cell": {"a": 4.006, "b": 4.512, "c": 13.366, "alpha": 86.04, "beta": 81.06, "gamma": 76.48}, "sites": [["C", "2i", 0.0442, 0.389, 0.0441], ["C", "2i", 0.082, 0.5442, 0.138], ["C", "2i", 0.1738, 0.3219, 0.2257], ["C", "2i", 0.2066, 0.4769, 0.3203], ["C", "2i", 0.3094, 0.2512, 0.4062], ["H", "2i", 0.0409, 0.3653, 0.6544], ["H", "2i", -0.0224, 0.1855, 0.2445], ["H", "2i", 0.1561, 0.743, 0.9366], ["H", "2i", 0.1608, 0.2902, 0.8376], ["H", "2i", 0.1205, 0.1098, 0.4276], ["H", "2i", 0.2808, 0.6779, 0.1185], ["H", "2i", 0.2862, 0.2219, 0.02], ["H", "2i", 0.3276, 0.3661, 0.4737], ["H", "2i", 0.3971, 0.6186, 0.3009], ["H", "2i", 0.4187, 0.1586, 0.2016], ["H", "2i", 0.4388, 0.9024, 0.6163]], "relaxed_in": "r²SCAN+rVV10", "starting_structure": "a measured one from the Crystallography Open Database"}, "values": {"refractive_index_at_long_wavelengths": 1.58, "electronic_permittivity": 2.49, "refractive_index_at_589_nm": 1.59, "refractive_index_at_589_nm_by_polarisation": {"at 12° from c": 1.58, "at 35° from a": 1.59, "at 43° from b": 1.6}, "birefringence_at_long_wavelengths": 0.019, "birefringence_at_589_nm": 0.021, "abbe_number": 70, "onset_of_direct_absorption_at_1_per_μm_eV": 8.21, "onset_above_band_gap_eV": 0.09, "onset_of_direct_absorption_at_10_per_μm_eV": 8.37, "direct_absorption_at_589_nm_per_μm": 0, "efficiency_of_an_ideal_solar_cell_0.5_μm_thick_by_direct_absorption_percent": 0.0}, "ground_state": {"method": "r²SCAN+rVV10", "program": "dft", "energy_above_hull_meV_per_atom": 29, "magnetic_order": "none"}, "notes_on_the_results": {"notes": ["Every transition is moved up by 1.06 eV, which makes the least direct gap 8.18 eV, as in HSE06. The band gap in HSE06 is 8.12 eV, and without phonons nothing is absorbed between the two.", "The transition across r²SCAN+rVV10's least direct gap, at a point near k = (0.04, −0.1, 0.37), is weak: its Kane energy 2|p|²/m is 0.13 eV, as a mean over polarisations. The first transition at that point whose mean Kane energy is 1 eV or more lies 2.15 eV higher.", "Some polarisation reaches 1 per μm at 8.18 eV, and at 8.33 eV all of them do, a spread of 0.15 eV. The first polarisation lies at 24° from c and the last at 18° from b, 71° apart.", "Up to 15 eV, the mean ε₂, smoothed by 0.1 eV, has a peak of 4.6 at 13.0 eV.", "The remaining notes are on the crystal's structure and ground state.", "Its volume ends 9% smaller than in the measured structure from which it began. The calculation leaves out thermal and zero-point expansion."]}, "run_times": {"this_property": ["HSE06 single point with band energies (32 atoms, 30 k-points, bands at 10 k-points): 16 s on 16 vCPUs (AMD EPYC).", "r²SCAN+rVV10 single point with independent-particle optics (32 atoms, 72 k-points, 104 bands, k·p interpolation between the k-points): 21 s on 16 vCPUs (AMD EPYC).", "r²SCAN+rVV10 single point with independent-particle optics (32 atoms, 72 k-points, 1 k-point for the optics, 53 empty bands): 13 s on 16 vCPUs (AMD EPYC).", "Together these used 13 vCPU-minutes."]}}